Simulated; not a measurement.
{"formula": "C16H10BrF3N2O", "space_group": "P-1", "property": "refractive index and optical absorption", "method": {"name": "r²SCAN+rVV10 by independent particles, moved to HSE06's gap, without excitons, local fields, phonons or spin–orbit coupling", "program": "dft", "known_error": "In our tests on three crystals of molecules or rare-gas atoms the refractive index was 6 to 9% too high, partly because their relaxed cells are denser than the measured ones."}, "notes": ["Local fields, which are strong in a molecule or a molecular ion, would lower the index most along its bonds, and can halve the birefringence, though they hardly changed a carbonate's.", "The onsets rest on HSE06's gap, which is too narrow in such crystals, and leave out excitons, which lower a real edge and so take back much of that error, or reverse it. In our two tests, that gap lay 0.3 and 0.4 eV above the measured edge of absorption.", "Coordinates of k are in the reciprocal axes of the conventional cell.", "The remaining notes are on the crystal's structure and ground state.", "In a crystal of molecules, the gap in r²SCAN+rVV10 was typically 35 to 45% narrower than by G₀W₀ in our tests."], "caution": "The crystal's structure or ground state is in some doubt; see the notes after the results.", "structure": {"cell": {"a": 6.926, "b": 7.079, "c": 15.463, "alpha": 101.13, "beta": 79.59, "gamma": 96.96}, "sites": [["C", "2i", 0.0649, 0.0807, 0.3298], ["C", "2i", 0.0964, 0.2914, 0.3126], ["C", "2i", 0.1075, 0.9625, 0.1618], ["C", "2i", -0.005, 0.0729, 0.7473], ["C", "2i", 0.1356, 0.3206, 0.2166], ["C", "2i", 0.1418, 0.8062, 0.0928], ["C", "2i", 0.1578, 0.1513, 0.1446], ["C", "2i", 0.1685, 0.2688, 0.4998], ["C", "2i", 0.2238, 0.8404, 0.008], ["C", "2i", 0.2563, 0.0453, 0.3576], ["C", "2i", 0.2378, 0.1808, 0.0578], ["C", "2i", 0.2772, 0.3875, 0.3565], ["C", "2i", 0.2719, 0.0262, -0.011], ["C", "2i", 0.2167, 0.0846, 0.7438], ["C", "2i", 0.308, 0.2432, 0.4158], ["C", "2i", 0.5059, 0.2651, 0.4385], ["H", "2i", -0.0341, 0.2155, 0.7378], ["H", "2i", 0.1059, 0.6602, 0.1057], ["H", "2i", 0.0319, 0.6309, 0.655], ["H", "2i", 0.0514, 0.9249, 0.6125], ["H", "2i", 0.2412, 0.9244, 0.3931], ["H", "2i", 0.2547, 0.5313, 0.3945], ["H", "2i", 0.2751, 0.3276, 0.0459], ["H", "2i", 0.3741, 1.0244, 0.3002], ["H", "2i", 0.3364, 0.0485, 0.9223], ["H", "2i", 0.41, 0.3961, 0.3065], ["O", "2i", 0.1589, 0.4854, 0.2009], ["N", "2i", 0.0565, 0.2878, 0.565], ["N", "2i", 0.3383, 0.7188, 0.543], ["Br", "2i", 0.2711, 0.6251, 0.9156], ["F", "2i", 0.2763, 0.9151, 0.7534], ["F", "2i", 0.2797, 0.2204, 0.8091], ["F", "2i", 0.3177, 0.1283, 0.6664]], "relaxed_in": "r²SCAN+rVV10", "starting_structure": "a measured one from the Crystallography Open Database"}, "values": {"refractive_index_at_long_wavelengths": 1.7, "electronic_permittivity": 2.89, "refractive_index_at_589_nm": 1.74, "refractive_index_at_589_nm_by_polarisation": {"at 17° from a": 1.6, "at 42° from b": 1.73, "at 51° from b": 1.88}, "birefringence_at_long_wavelengths": 0.237, "birefringence_at_589_nm": 0.285, "abbe_number": 24, "onset_of_direct_absorption_at_1_per_μm_eV": 4.2, "onset_above_band_gap_eV": 0.05, "onset_of_direct_absorption_at_10_per_μm_eV": 4.39, "direct_absorption_at_589_nm_per_μm": 0, "efficiency_of_an_ideal_solar_cell_0.5_μm_thick_by_direct_absorption_percent": 0.0}, "ground_state": {"method": "r²SCAN+rVV10", "program": "dft", "energy_above_hull_meV_per_atom": 346, "magnetic_order": "none"}, "notes_on_the_results": {"notes": ["Every transition is moved up by 0.87 eV, which makes the least direct gap 4.20 eV, as in HSE06. The band gap in HSE06 is 4.15 eV, and without phonons nothing is absorbed between the two.", "The transition across r²SCAN+rVV10's least direct gap, at a point near k = (0.34, 0.13, −0.08), is weak: its Kane energy 2|p|²/m is 0.15 eV, as a mean over polarisations. The first transition at that point whose mean Kane energy is 1 eV or more lies 0.37 eV higher.", "Some polarisation reaches 1 per μm at 4.20 eV, and at 5.45 eV all of them do, a spread of 1.25 eV. The first polarisation lies at 48° from c and the last at 21° from a, 74° apart. In between, the strongest absorption falls back to 1.5 per μm, at 5.32 eV.", "Up to 11 eV, the mean ε₂, smoothed by 0.1 eV, has 6 peaks, of which the lowest in energy and the most prominent are 3.9 at 4.5 eV, 1.8 at 6.1 eV, 3.0 at 8.3 eV and 2.7 at 9.6 eV.", "The remaining notes are on the crystal's structure and ground state.", "The crystal's relaxation moved far from the starting structure.", "Its volume ends 8% smaller and its cell's c ends 7% shorter than in the measured structure from which it began. The calculation leaves out thermal and zero-point expansion."]}, "run_times": {"this_property": ["HSE06 single point with band energies (66 atoms, 9 k-points, bands at 9 k-points): 65 s on 32 vCPUs (Intel Xeon).", "r²SCAN+rVV10 single point with independent-particle optics (66 atoms, 24 k-points, 287 bands, k·p interpolation between the k-points): 68 s on 16 vCPUs (AMD EPYC).", "r²SCAN+rVV10 single point with independent-particle optics (66 atoms, 24 k-points, 1 k-point for the optics, 95 empty bands): 42 s on 16 vCPUs (AMD EPYC).", "Together these used 64 vCPU-minutes."]}}